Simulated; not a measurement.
{"what": "One Kr atom of 25 eV hits bare Cu(111), along the normal, as an ion from a plasma would", "aimed_at": "a point 0.1 Å from the highest Cu atom", "series": "Other records change one of the energy, the projectile, the angle, the aim and the surface.", "method": "Born–Oppenheimer dynamics on r²SCAN forces from plane-wave PAW DFT in VASP, at a cutoff of 400 eV, with the PAW files Cu and Kr_GW, the Γ point, Gaussian smearing of 0.2 eV and no dipole correction. Our script moved the atoms by velocity Verlet, with a varying time step. The slab was relaxed in r²SCAN, to forces of 0.03 eV/Å, and starts at rest, with no thermal or zero-point motion. The Kr arrives as a neutral atom with 25 eV far from the surface, and stands for an ion that has been neutralised on its way in. The atoms at the slab's back are on weak springs, with friction and a mass of at least 16 daltons, so that they take up the shock as a deep solid would. Atoms over 5.2 Å to the side of the first contact have a weaker friction, which takes up what would have spread sideways, unless the projectile has touched them or they're off their sites. Spin-polarised states are tried as atoms come loose, but only for H and for those with two or more unpaired electrons when free, and not always for fast ones, which can be taken out from 1 Å beyond a bond's length. If a trial's state is lower, and the atom or group that gains the moment is loose, that gets the difference back as motion, having been pulled back by too high a state. Otherwise the difference is lost. Whatever comes clear of the slab is taken out of the cell, and its energy is corrected for the rest of its way by calculating it and the slab apart. The run ends 60 fs after the last atom had 1 eV or was on its way out, or at a limit of time or steps. It goes on for up to 510 fs after the hardest collision while a halogen, or a projectile heavier than He, is driven in and most of the energy is potential, since it may then rebound. If a bond has changed, an atom other than H is over 2 Å from its place, or the slab has gained or lost an atom, it's then relaxed with its back held, which is a sudden quench.", "surface": "The slab was cut from the bulk crystal, with 5 atomic layers. The lowest 2 are held at the bulk's places. For this impact it was repeated sideways, to 2.58 times the area. The cell is Cu₁₅₅, over 170 Å², and 8.2 Å thick. Here only 31 atoms count as its back, and the rest are free.", "known_errors": "This is one trajectory, and no yield or mean. The first collision changes smoothly with the aim and the energy, but what leaves and what damage stays can change wholly with a shift of a few tenths of an Å, as a real surface's vibrations would bring. The surface is undamaged, where one under a plasma is soon disordered. The electrons stay in their ground state, so an ion's neutralisation energy and any heating of the electrons are left out. The usual cells' sizes and frictions were tested with the learned potential NEP89 and a ZBL repulsion, on 780 impacts of Ar at 25 to 75 eV on 13 surfaces, against cells of about 800 to 1,500 atoms, which for the amorphous ones were wider but no deeper. The projectile's fate was the same in 97%, and the energy that it kept differed by a mean 0.4% of the impact's. Where either cell lost an atom off its top, both lost as many in about 70%. The counts of broken bonds differed by 28% of their mean. In r²SCAN this method passed our check against measured scattering and trapping of noble gases on Pt and W, which doesn't test damage or sputtering. For Xe of 4 to 14 eV on Pt(111), the 89 of 96 trajectories that left at the measured angles lost a mean 47% of their energy, against 53% measured at 800 K (Rettner, Barker and Bethune, Phys. Rev. Lett. 67, 2183 (1991), read off a later replot). Their mean error was 11% of the loss, and 34% of its larger changes, of which 94% had the right sign. That met the mark that we had set beforehand. Of He atoms of 8, 15 and 25 eV on W(100), in a narrower cell of 64 atoms with the c(2×2) reconstruction, 0 of 32, 4 of 32, 9 of 32 weren't reflected, which a thin slab and a short run overstate, against 1%, 6%, 20% measured (van Gorkum and Kornelsen, Radiat. Eff. 52, 25 (1980)). That met the mark that we had set beforehand.", "depths": "Depths count down from the host's top, which is the highest atom of its own elements in the slab at rest, outside any loose molecule, and are negative above that. Bonds are judged by distance.", "first_atoms_near_the_line_of_flight_in_r²SCAN": [{"atom": "Cu", "depth_Å": 0.0, "off_the_line_by_Å": 0.1, "bonded_to": "9 Cu", "its_shortest_bond_Å": 2.51, "Bader_charge_e": -0.03}, {"atom": "Cu", "depth_Å": 2.08, "off_the_line_by_Å": 1.36, "bonded_to": "12 Cu", "its_shortest_bond_Å": 2.52, "Bader_charge_e": 0.03}, {"atom": "Cu", "depth_Å": 2.08, "off_the_line_by_Å": 1.47, "bonded_to": "12 Cu", "its_shortest_bond_Å": 2.52, "Bader_charge_e": 0.03}, {"atom": "Cu", "depth_Å": 2.08, "off_the_line_by_Å": 1.53, "bonded_to": "12 Cu", "its_shortest_bond_Å": 2.51, "Bader_charge_e": 0.03}], "outcome_in_r²SCAN": "The Kr is reflected, and keeps 0.55 eV (2.2% of its energy). Nothing else leaves within 602 fs. No bond is left broken or new.", "the_trajectory_in_r²SCAN": {"fs": 602, "steps": 135, "the_projectile's_greatest_depth_Å": -1.14, "its_closest_approaches_Å": {"Cu": 1.56}, "what_came_clear": [{"what": "Kr", "through": "the top", "clear_after_fs": 543, "kinetic_energy_far_away_eV": 0.55, "degrees_from_the_normal": 7, "turned_by_degrees": 173, "cost_of_the_rest_of_its_way_when_taken_out_eV": 0.02}], "greatest_kinetic_energy_of_one_of_the_slab's_atoms_eV": {"Cu": {"in_the_trajectory": 17.06, "from_a_head-on_collision_of_two_free_atoms": 24.53}}, "where_the_energy_is_at_the_end_eV": {"the_motion_of_all_that_left": 0.55, "the_motion_of_all_that_stayed": 2.99, "potential_energy": 5.79, "taken_up_by_friction": 15.5, "lost_by_the_total's_error": 0.17}, "some_steps": {"columns": ["fs", "the projectile's depth, Å", "its kinetic energy, eV", "its nearest atom, Å", "the slab's kinetic energy, eV", "the potential energy, eV"], "rows": [[1.3, -4.1, 25.04, "Cu 4.11", 0.0, -0.04], [9.8, -3.45, 25.01, "Cu 3.46", 0.0, -0.05], [18.4, -2.8, 24.86, "Cu 2.81", 0.0, 0.09], [27.1, -2.15, 23.73, "Cu 2.16", 0.01, 1.17], [36.4, -1.52, 13.12, "Cu 1.60", 1.82, 10.0], [38.7, -1.4, 8.16, "Cu 1.56", 4.66, 12.2], [78.0, -1.17, 0.13, "Cu 2.71", 13.72, 10.94], [121.3, -1.49, 0.45, "Cu 2.91", 8.91, 15.08], [206.9, -2.51, 0.73, "Cu 3.48", 5.83, 11.39], [331.8, -4.14, 0.75, "Cu 3.21", 7.51, 5.47], [459.0, -5.75, 0.64, "Cu 3.20", 4.04, 6.5], [542.7, -6.72, 0.57, "Cu 4.51", 3.69, 5.81], [584.5, null, null, null, 2.95, 6.06]]}}, "the_hardest_collision": {"about": "The step with the greatest force on the projectile, before anything had left. Its potential energy counts from the slab at rest and the projectile far away, and is a single point in each method on r²SCAN's structures. ", "fs": 38.7, "depth_Å": -1.4, "nearest_atom": "Cu", "distance_Å": 1.56, "r²SCAN_force_eV_per_Å": 47.4, "the_projectile's_kinetic_energy_eV": 8.16, "potential_energy_eV": {"r²SCAN": 12.21, "r²SCAN+rVV10": 11.96, "PBEsol": 11.65, "RPBE": 13.23}, "the_methods'_spread": "1.58 eV, which is 6% of the impact's energy"}, "starting_structure": {"about": "36 atoms at and beneath the first contact, relaxed in r²SCAN. All places are in Cartesian Å, with x and y from the aim, and z from the host's top. The line of flight crosses x = y = 0 at z = 0.00.", "cell": [[13.081, 5.035, 0.0], [-10.901, 8.811, 0.0], [0.0, 0.0, 22.2]], "atoms": ["Cu -0.09 -0.03 0.00", "Cu 2.09 1.22 0.00", "Cu 2.09 -1.29 0.00", "Cu -0.09 2.49 0.00", "Cu -0.09 -2.56 0.00", "Cu -2.28 1.22 0.00", "Cu -2.27 -1.29 0.00", "Cu 4.27 -0.04 0.00", "Cu 2.09 3.74 0.00", "Cu 2.09 -3.81 0.00", "Cu -2.27 3.74 0.00", "Cu -2.28 -3.81 0.00", "Cu -4.45 -0.04 0.00", "Cu 4.27 2.48 0.00", "Cu 4.28 -2.56 0.00", "Cu -0.09 5.00 0.00", "Cu -0.09 -5.07 0.00", "Cu -4.45 2.49 0.00", "Cu 1.36 -0.03 -2.08", "Cu -0.82 1.22 -2.08", "Cu -0.82 -1.29 -2.08", "Cu 1.36 2.49 -2.08", "Cu 1.37 -2.55 -2.08", "Cu -3.00 -0.03 -2.08", "Cu 3.55 1.23 -2.08", "Cu 3.54 -1.29 -2.08", "Cu -0.82 3.75 -2.08", "Cu -0.81 -3.81 -2.08", "Cu -3.00 2.49 -2.08", "Cu -3.00 -2.55 -2.08", "Cu 0.64 1.23 -4.15", "Cu 0.64 -1.29 -4.16", "Cu -1.54 -0.03 -4.16", "Cu 2.82 -0.04 -4.15", "Cu -1.55 2.49 -4.16", "Cu -1.55 -2.55 -4.15"]}, "run_times": ["r²SCAN relaxation in VASP (155 atoms): 2,697 s on 32 vCPUs (Intel Xeon).", "single points of a free atom or molecule in VASP, in several spin states (r²SCAN) (1 atoms): 33 s on 16 vCPUs (AMD EPYC).", "a leg of a r²SCAN trajectory in VASP, 3 runs (156 atoms): 1,444 to 13,184 s each on 32 vCPUs (AMD EPYC, Intel Xeon).", "single points in VASP (r²SCAN, r²SCAN+rVV10, PBEsol, RPBE), 2 runs (155 to 156 atoms): 1,125 to 1,386 s each on 32 vCPUs (AMD EPYC).", "single points of a free atom or molecule in VASP, in several spin states (r²SCAN, r²SCAN+rVV10, PBEsol, RPBE) (1 atoms): 46 s on 16 vCPUs (AMD EPYC).", "r²SCAN relaxation in VASP, after an impact (155 atoms): 7,105 s on 32 vCPUs (Intel Xeon).", "r²SCAN single point in VASP, with Bader's charges by critic2 (155 atoms): 992 s on 32 vCPUs (Intel Xeon)."]}